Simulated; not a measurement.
{"film": "amorphous In–Ga oxide (In:Ga = 1:2)", "defect": "one N in place of an O", "series": "N atoms in place of O in amorphous In–Ga oxide (In:Ga = 1:2), from site to site", "method": "Plane-wave PAW DFT in our DFT code, at the one k-point (¼, ¼, ¼) and at the film's own fixed lattice. r²SCAN found the structures, with the middle of a smooth cutoff at 330 eV in the searches and then at 540 eV. HSE06, DD-PBE0 and HISS are single points at those structures, at 510 eV. DD-PBE0 has 1/ε∞ = 0.284 of exact exchange, by the film's calculated ε∞, and HISS is a double range-separated hybrid. An even number of electrons was relaxed without spin, and then tested for a lower magnetic state in r²SCAN, but not in the hybrids. \"HSE06, relaxed\" is no single point, but has each structure converged again in HSE06. At each charge DFT relaxed starting structures about the site. Where a first round of those gave a form of the wanted sort, with an even number of electrons, a learned potential proposed more. The lowest form of that sort was taken, which needn't be the lowest in the cell. Where hops were searched, it then settled, step by step, into any lower minimum that it reaches with its charge kept, either over less than 0.2 eV or, if that minimum is no hop away, by a way no higher than its lowest hop. The film wasn't annealed about it. At −1 it's the ion N³⁻ at the chosen O's site, or within 2.5 Å of it. At 0 that N has one hole, and at +1 it's bonded to a neighbouring O, wherever the two then lie. A lone N with two holes, or one that is bonded to several O, wasn't searched. A single hole counts as trapped if two atoms have at least 0.45 of its spin in r²SCAN, by Hirshfeld's moments. r²SCAN tends to spread a hole, and to distort the film too little about it. It may find none where a hybrid would, and the hybrids' single points may bind one too weakly. That, or a missed form, would make the correlation energy U too low. A formation energy has the Fermi level at the same method's conduction edge, counts N from ½N₂ and O from ½O₂ at rest, and has Kumagai and Oba's correction for a charge's images. A level (q/q′) is the Fermi level at which those charges' lowest forms tie. Unless they say otherwise, levels are counted from the same method's conduction edge in the perfect cell, with its atoms at rest, so a positive one is in the band. The valence edge is that cell's highest filled level, and a level under it means that the holes would rather be in the band. Two charges' forms may lie at different places, and what is calculated from both then includes the energy of that move. The edges are from a 2×2×2 mesh through Γ. Electrons that spread over more than a quarter of the atoms are the band's, and give no value. Atoms' charges and spins, lengths and harmonic wavenumbers are r²SCAN's, the last with all but the defect's own atoms held. A free energy adds the ideal gases, those atoms' modes and an O₂'s spin states, less the chosen O's three modes for each O of the film that those atoms include or replace, and no other change in the film's vibrations or edges. To see whether the glass itself had relaxed, each of r²SCAN's forms was undone and relaxed, which can miss a gain. A form one hop away wasn't, and may include one. It's the end of a hop that was recorded, and others may end lower. In, Ga and Zn count as bonded to O, F or N within 2.65, 2.35 and 2.5 Å, and to Cl within 0.35 more. Two anions are bonded within 2.1 Å, or 2.3 with Cl. A metal's count of O leaves out an added O₂. Its bond to O is broken or made if it passes that length by 0.15 Å on both sides. Coordinates are in Å from the middle of the defect's anions, or from the O that has most of a lone hole, as are a form's distances to the chosen site and to other forms. The film's change leaves out any atom that is added or taken out, with its bonds.", "film's_making": "The film is modelled by 8 cubic, periodic and stoichiometric cells of 180 atoms, with no surface and no hydrogen of their own. A learned potential cooled each from a melt, at 10 K/ps from 1,900 to 700 K, at no pressure. r²SCAN relaxed the cells to zero pressure, though a cube keeps a shear stress of about 1 GPa, and aged them: it put a vacancy (neutral, and +2) or a proton at each O, or a hydride beside each metal atom, relaxed, undid that and relaxed again, and kept any form that was over 0.04 eV lower with no O–O or metal–metal bond. A wider search can still find lower ones. A sputtered or ALD film isn't made so, and its structure may differ.", "known_errors": "At 30 sites of ten such defects in three compositions, r²SCAN's search was repeated with up to twice the starts and other random shakes. Of their 55 forms, 51 kept their energy within 0.05 eV. The other four differed by 0.3 to 0.5 eV (20 to 35% of r²SCAN's mean gap), two each way, so a search can miss a lower form. In cells four times as large, relaxed again in r²SCAN at the lower cutoff and with no new search, 55 formation energies moved by 0.13 eV, and 39 levels by 0.12 (root mean squares; both about 9% of that gap). Those of charged added O, of two holes and of two trapped electrons moved by up to 0.5. At the same structures, 16 r²SCAN levels differed in VASP by 0.04 eV, and 47 formation energies by 0.08 (root mean squares; 3 and 6% of that gap). From each method's conduction edge, 27 two-electron levels of added O, and of N, F or Cl in an O's place, lay on average 0.60 eV higher in r²SCAN than in the RPA with G₀W₀'s edge, and 0.42 higher in HSE06 (20 and 14% of G₀W₀'s gap). DD-PBE0's and HISS's differed from the RPA's by 2 and 4% of it (root mean squares).", "lab_check": "No energy or level of this defect in an amorphous film was compared with a measurement, so those and their trends with composition are unchecked. In crystals, the enthalpies of making Zn₃N₂, GaN and InN from their metals' oxides and N₂, with O₂ given off, were compared with measured ones, at 298 K and with r²SCAN's harmonic modes. HSE06's were 8% too low (0.39 eV for each N; a root mean square), which misses our bar of 0.2 eV, DD-PBE0's 8%, r²SCAN's 6% and HISS's 3%. HSE06's changes between metals were off by 22% of the measured changes, within our bar of 50%. In crystalline ZnO, the (0/−1) level's depth under the conduction edge was compared with a measured optical threshold. HSE06's was 45% too shallow (0.95 eV), which misses our bar of 0.3 eV, r²SCAN's 72%, DD-PBE0's 30% and HISS's 27%, though a threshold can overstate a level's depth. There HSE06 puts most of the neutral form's hole on N, as is observed. The level's change between oxides is unchecked. HSE06's gap of amorphous InGaZnO₄ is 21% under measured ones, and DD-PBE0's and HISS's are 8 to 9% over.", "cell": {"atoms": "In24 Ga48 O108", "side_Å": 13.11, "film's_density_g/cm³": 5.82}, "site": "cell 7, site 131 (InGa2), an O that was chosen at random, apart from its cell's others", "that_O_in_the_perfect_film": {"its_metals_(and_how_many_O_each_has)": "Ga at 1.81 Å (4 O), Ga at 1.86 Å (4 O), In at 2.06 Å (6 O)", "Bader_charge_e": -1.32, "electron's_potential_energy_over_the_mean_at_O_eV": -0.14, "atoms_within_3.5_Å_of_it_xyz": "O 0.00 0.00 0.00; Ga 0.97 -0.86 -1.25; Ga -1.64 -0.78 0.38; In 0.30 1.29 1.58; O -1.64 0.21 2.01; O -0.36 -1.98 -1.91; O 1.33 0.46 -2.46; O 2.10 -0.44 1.88; O -1.27 -2.55 0.66; O -1.34 1.52 -2.26; O -1.52 2.48 0.88; O -2.80 -0.60 -1.02; O 2.35 -2.01 -0.89; Ga 0.41 2.06 -2.46; In -1.71 -0.52 -2.90"}, "cell's_gap_eV": {"r²SCAN": 1.77, "HSE06": 2.87, "DD-PBE0": 3.91, "HISS": 3.87, "HSE06, relaxed": 2.91}, "calculated_static_permittivity_in_the_correction": 12.8, "charges": [{"charge": "+1", "starting_structures": "33", "it_is": "N bonded to an O", "bonds": ["O–N at 1.524 Å"], "its_anions": [{"atom": "O", "its_metals_(and_how_many_O_each_has)": "Ga at 2.04 Å (4 O), In at 2.31 Å (5 O), In at 2.43 Å (6 O)", "Bader_charge_e": -0.9}, {"atom": "N", "its_metals_(and_how_many_O_each_has)": "Ga at 1.93 Å (3 O), Ga at 2.01 Å (4 O), In at 2.20 Å (5 O)", "Bader_charge_e": -0.91}], "from_the_chosen_site_Å": 1.38, "film's_change": {"furthest_move": "O by 0.91 Å", "move_over_0.5_Å": "1 O", "bonds_broken": "1 Ga–O", "bonds_made": "1 Ga–O"}, "atoms_within_3.5_Å_xyz": "O -0.25 0.41 -0.59; N 0.25 -0.41 0.59; Ga 1.48 -1.65 -0.24; Ga -1.27 -1.47 1.35; Ga 1.38 1.24 -1.49; O 2.10 -0.44 -1.47; In -1.08 -1.38 -2.00; In 0.95 0.59 2.43; O -2.27 -1.42 -0.24; In -1.77 2.08 -0.08; O -0.87 1.82 1.90; O 0.24 -2.81 -0.99; O 1.69 2.46 -0.17; O -0.90 -0.47 3.00", "its_own_atoms'_wavenumbers_cm⁻¹": [771, 676, 580, 456, 372, 333], "formation_energy_eV": {"r²SCAN": 5.68, "HSE06": 5.9, "DD-PBE0": 6.42, "HISS": 6.73, "HSE06, relaxed": 5.91}, "of_which_the_images'_correction_in_r²SCAN_eV": 0.1, "to_add_for_a_free_energy_eV": {"against": "1 bar of N₂ and 0.2 bar of O₂", "100 °C": -0.06}}, {"charge": "0", "starting_structures": "7, of which 1 shared their charge with a band, or had no bond to hold it", "its_anions": [{"atom": "N", "its_metals_(and_how_many_O_each_has)": "Ga at 1.85 Å (3 O), Ga at 1.91 Å (3 O), In at 2.09 Å (4 O)", "Bader_charge_e": -1.16, "spin": 0.77}], "atoms_with_at_least_0.1_of_the_hole's_spin": [{"atom": "N", "its_metals_(and_how_many_O_each_has)": "Ga at 1.85 Å (3 O), Ga at 1.91 Å (3 O), In at 2.09 Å (4 O)", "Bader_charge_e": -1.16, "spin": 0.77, "is_the_defect's_own_atom": true}], "from_the_chosen_site_Å": 0.1, "film's_change": {"furthest_move": "O by 0.22 Å"}, "atoms_within_3.5_Å_xyz": "N 0.00 0.00 0.00; Ga 0.94 -0.89 -1.32; Ga -1.71 -0.78 0.33; In 0.16 1.41 1.54; O -1.79 0.20 1.98; O 2.06 -0.61 1.80; O -0.41 -2.01 -1.98; O 1.28 0.42 -2.55; O -1.34 1.40 -2.14; O -1.35 -2.56 0.61; O -1.63 2.48 0.83; O -2.90 -0.66 -1.06; O 2.30 -2.06 -0.98; Ga 0.36 2.02 -2.51; In -1.78 -0.56 -2.94", "formation_energy_eV": {"r²SCAN": 4.6, "HSE06": 4.69, "DD-PBE0": 4.7, "HISS": 4.79, "HSE06, relaxed": 4.68}}, {"charge": "−1", "starting_structures": "25", "it_is": "a nitride ion", "its_anions": [{"atom": "N", "its_metals_(and_how_many_O_each_has)": "Ga at 1.80 Å (3 O), Ga at 1.84 Å (3 O), In at 2.02 Å (5 O)", "Bader_charge_e": -1.6}], "from_the_chosen_site_Å": 0.24, "film's_change": {"furthest_move": "O by 0.20 Å"}, "atoms_within_3.5_Å_xyz": "N 0.00 0.00 0.00; Ga 1.02 -1.02 -1.08; Ga -1.53 -0.91 0.46; In 0.36 1.11 1.66; O -1.71 0.01 2.16; O 1.39 0.25 -2.41; O -0.30 -2.19 -1.80; Ga 0.42 1.81 -2.25; O -1.53 2.32 1.04; O -1.38 1.40 -2.29; O -2.81 -0.81 -0.89; O 2.17 -0.71 2.03; O -1.30 -2.73 0.79; In -1.67 -0.72 -2.74; O 0.95 3.01 -0.97; O 2.39 -2.21 -0.78", "its_own_atoms'_wavenumbers_cm⁻¹": [867, 686, 300], "highest_filled_Kohn–Sham_level,_where_it's_over_the_valence_edge_and_lies_at_the_defect,_from_the_conduction_edge_eV": {"r²SCAN": -0.69, "HSE06": -1.58, "DD-PBE0": -2.57, "HISS": -2.39, "HSE06, relaxed": -1.6}, "formation_energy_eV": {"r²SCAN": 4.21, "HSE06": 3.99, "DD-PBE0": 3.59, "HISS": 3.79, "HSE06, relaxed": 3.95}, "of_which_the_images'_correction_in_r²SCAN_eV": 0.12, "to_add_for_a_free_energy_eV": {"against": "1 bar of N₂ and 0.2 bar of O₂", "100 °C": -0.05}}], "between_the_charges'_forms_in_r²SCAN_Å": {"+1 and 0": 1.4, "+1 and −1": 1.2, "0 and −1": 0.3}, "levels_from_the_conduction_edge_eV": {"(+1/−1)": {"r²SCAN": -0.73, "HSE06": -0.95, "DD-PBE0": -1.42, "HISS": -1.47, "HSE06, relaxed": -0.98}, "(+1/0)": {"r²SCAN": -1.08, "HSE06": -1.21, "DD-PBE0": -1.72, "HISS": -1.95, "HSE06, relaxed": -1.23}, "(0/−1)": {"r²SCAN": -0.39, "HSE06": -0.7, "DD-PBE0": -1.11, "HISS": -0.99, "HSE06, relaxed": -0.73}}, "those_levels_over_the_valence_edge_eV": {"(+1/−1)": {"r²SCAN": 1.04, "HSE06": 1.91, "DD-PBE0": 2.49, "HISS": 2.41, "HSE06, relaxed": 1.93}, "(+1/0)": {"r²SCAN": 0.69, "HSE06": 1.65, "DD-PBE0": 2.19, "HISS": 1.93, "HSE06, relaxed": 1.68}, "(0/−1)": {"r²SCAN": 1.38, "HSE06": 2.17, "DD-PBE0": 2.79, "HISS": 2.88, "HSE06, relaxed": 2.17}}, "correlation_energy_U,_the_second_electron's_level_less_the_first's_eV": {"r²SCAN": 0.69, "HSE06": 0.51, "DD-PBE0": 0.6, "HISS": 0.95, "HSE06, relaxed": 0.49}, "stablest_of_these_charges_at_the_conduction_edge,_before_any_hop": {"r²SCAN": "−1", "HSE06": "−1", "DD-PBE0": "−1", "HISS": "−1", "HSE06, relaxed": "−1"}, "those_methods_agree_on_it": true, "formation_energy_of_this_site's_bare_vacancy,_before_any_settling_elsewhere,_by_charge_eV": {"+2": {"r²SCAN": 4.28, "HSE06": 4.54, "DD-PBE0": 5.5, "HISS": 5.8, "HSE06, relaxed": 4.6}, "0": {"r²SCAN": 3.69, "HSE06": 3.5, "DD-PBE0": 3.57, "HISS": 3.92, "HSE06, relaxed": 3.49}}, "energy_of_filling_it_from_½N₂,_with_electrons_at_the_conduction_edge_eV": {"from charge 0 to −1": {"r²SCAN": 0.52, "HSE06": 0.49, "DD-PBE0": 0.02, "HISS": -0.13, "HSE06, relaxed": 0.46}, "from charge +2 to −1": {"r²SCAN": -0.07, "HSE06": -0.55, "DD-PBE0": -1.92, "HISS": -2.0, "HSE06, relaxed": -0.65}}, "repeats": [{"method": "Exact exchange with RPA correlation in our DFT code, on r²SCAN's orbitals, with a screening cutoff of 200 eV and at the same k-point and structures. The program warns of so coarse a mesh, but in one InGaZnO₄ cell a 2×2×2 one moved a level and two barriers of vacancies or H by under 0.01 eV (about 1% of a barrier). The gap and the edge are G₀W₀'s, on r²SCAN, with a 2×2×2 mesh and a screening cutoff of 100 eV, and the images' correction is r²SCAN's.", "cell's_gap_eV": 3.35, "level_(+1/−1)_from_the_conduction_edge_eV": -1.4}], "note_on_the_runs": "A run of rough relaxations has up to four, with the time of all and the steps of the longest.", "run_times": ["rough r²SCAN relaxations of a search, in our DFT code, 26 runs (180 atoms): 100 to 1,266 s each on 4 vCPUs (AMD EPYC, Intel Xeon).", "relaxations with a learned potential, and not DFT, 2 runs (180 atoms): 7 to 8 s each on one shared H100.", "r²SCAN relaxation and single point, in our DFT code, 3 runs (180 atoms): 210 to 422 s each on 8 vCPUs (AMD EPYC, Intel Xeon).", "single points in HSE06, DD-PBE0, HISS, with the search for lower states, in our DFT code, 3 runs (180 atoms): 61 to 92 s each on one H100.", "HSE06 relaxation and single point, in our DFT code, 3 runs (180 atoms): 27 to 48 s each on one H100.", "r²SCAN force constants by finite differences, in our DFT code, 3 runs (180 atoms): 248 to 422 s each on 8 vCPUs (AMD EPYC, Intel Xeon).", "the molecule N₂ in each method, with its modes, in our DFT code (2 atoms): 132 s on 8 vCPUs (AMD EPYC).", "the molecule O₂ in each method, in our DFT code (2 atoms): 44 s on one H200.", "single point with r²SCAN, then GW, in our DFT code (180 atoms): 48 s on one H100.", "single point with r²SCAN, then the RPA, in our DFT code, 2 runs (180 atoms): 102 to 103 s each on one H100.", "rough r²SCAN relaxations of a search, in our DFT code (180 atoms): 8 s on one H200.", "r²SCAN relaxation and single point, in our DFT code (180 atoms): 14 s on one H200.", "single points in HSE06, DD-PBE0, HISS, with the search for lower states, in our DFT code (180 atoms): 48 s on one H200.", "HSE06 relaxation and single point, in our DFT code (180 atoms): 20 s on one H200.", "single points in r²SCAN, HSE06, DD-PBE0, HISS, with the search for lower states, in our DFT code (180 atoms): 136 s on one H200.", "single points in HSE06, with the search for lower states, in our DFT code (180 atoms): 41 s on one H200."]}